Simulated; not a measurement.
{"formula": "K2SnS6O21", "space_group": "P-3", "property": "Mössbauer parameters", "of": {"nucleus": "119Sn"}, "method": {"name": "r²SCAN", "program": "dft", "known_error": "In our tests its isomer shifts missed 27 measured ones by 0.12 mm/s on average, and its splittings were typically a quarter off, and too large for tin(II)."}, "notes": ["The parameters are for atoms at rest. Velocities are for the γ ray of 23.87 keV. The splitting has the sign of eQVzz, for the excited level's tabulated quadrupole moment Q of −132 mb (Stone, IAEA, INDC(NDS)-0833, 2021).", "The isomer shift is against CaSnO₃ or SnO₂, from the density at the nucleus by a straight line that is fitted to the measured shifts of 27 sites. How well it ranks similar crystals hasn't been tested.", "Spin–orbit coupling is left out, which can move the gradients at and beside Sn. In our tests it moved some heavy elements' by next to nothing, and Bi's in Bi₂Se₃ by over half.", "The remaining notes are on the crystal's structure and ground state.", "The gap in r²SCAN is typically 20 to 30% too narrow, by our tests."], "values": {"sites": {"Sn": {"isomer_shift_mm_per_s": -0.13, "quadrupole_splitting_mm_per_s": -0.44, "Vzz_1e21_V_per_m2": 5.29, "asymmetry": 0, "Vzz_axis": "along c"}}}, "structure": {"cell": {"a": 9.907, "c": 10.766}, "sites": [["K", "2d", "1/3", "2/3", 0.0591], ["K", "2d", "1/3", "2/3", 0.636], ["Sn", "2c", 0, 0, 0.2595], ["S", "6g", 0.0574, 0.3372, 0.8437], ["S", "6g", 0.1669, 0.8096, 0.3528], ["O", "6g", 0.0024, 0.6658, 0.2995], ["O", "6g", 0.0495, 0.6553, 0.0724], ["O", "6g", 0.053, 0.1836, 0.8557], ["O", "6g", 0.063, 0.1894, 0.3712], ["O", "6g", 0.1505, 0.4342, 0.2602], ["O", "6g", 0.1818, 0.7529, 0.4704], ["O", "6g", 0.2133, 0.4648, 0.8381]], "relaxed_in": "r²SCAN", "starting_structure": "a calculated one from the Materials Project"}, "ground_state": {"method": "r²SCAN", "program": "dft", "energy_above_hull_meV_per_atom": 0, "magnetic_order": "none"}, "notes_on_the_results": {"notes": ["By Löwdin's projections, Sn's valence shell holds 0.77 s and 1.36 p electrons, of which the p orbital along the axis of Vzz holds 0.43 electrons, and the two across it 0.46 each on average. These counts move charge from anions to cations, so they compare only between sites with like neighbours, and to about 0.03 electron. In our tests an imbalance of under 0.2 electron followed the gradient poorly. In a few test crystals an s electron was worth about +3.6 mm/s of shift, and a p electron −0.4."]}, "run_times": {"this_property": ["r²SCAN single point with electric field gradients (60 atoms, 4×4×4 k-mesh): 22 s on 16 vCPUs (AMD EPYC).", "r²SCAN single point (60 atoms, 4×4×4 k-mesh): 35 s on 16 vCPUs (AMD EPYC).", "Together these used 15 vCPU-minutes."]}}